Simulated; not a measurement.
{"formula": "Sb2Te3", "space_group": "R-3m", "property": "the elastic constants, and the bulk, shear and Young's moduli", "method": {"name": "small strains, starting from the crystal as relaxed in PBE+D3", "program": "our DFT code", "run_in": "PBE+D3", "as_run": ["Our DFT code strained the relaxed crystal, in PBE+D3."], "in_general": "The cell is strained slightly along each independent direction, its atoms are relaxed, and the elastic constants are read from the stresses, in the ground state's own method and magnetic order. The moduli are Hill's means for a dense polycrystal at 0 K. They say how a perfect crystal gives at first, and nothing of when it yields or breaks. Our DFT code, VASP or ABINIT gives the forces and stresses, and our own scripts fit the constants to them. Outside our DFT code they also relax the atoms, and they correct VASP's stress for its cutoff."}, "notes": ["Our DFT code strained the relaxed crystal, in PBE+D3."], "caution": "Some of these results are doubtful; see the notes after them.", "structure": {"cell": {"a": 4.273, "c": 29.932}, "sites": [["Sb", "6c", 0, 0, 0.3989], ["Te", "3a", 0, 0, 0], ["Te", "6c", 0, 0, 0.2105]], "relaxed_in": "PBE+D3", "starting_structure": "a measured one from the Crystallography Open Database"}, "values": {"bulk_modulus_in_GPa": 39, "shear_modulus_in_GPa": 25, "Young's_modulus_in_GPa": 63}, "notes_on_the_results": {"notes": ["Elastic constants in GPa (atoms relaxed under strains of about 2%, x along a and y in the plane of a and b): C₁₁ = 81.5, C₁₂ = 18.5, C₁₃ = 26.9, C₃₃ = 50.2, C₄₄ = 35.6, C₁₄ = −18.5.", "A polycrystal, by Hill's mean: bulk modulus 39.1 GPa, shear modulus 25.4 GPa, Young's modulus 62.7 GPa, Poisson's ratio 0.23. The crystal is so anisotropic that the mean is only a rough guide, since Reuss's and Voigt's bounds put the shear modulus between 20.9 and 29.9 GPa.", "A strain moves atoms by up to 0.09 Å, so a constant may depend on the strain's size."]}, "run_times": {"this_calculation": ["Our DFT code, PBE+D3 relaxation in a fixed cell for the elastic constants, 5 runs (5 atoms, 16×16×16 k-mesh): from 31 s (3 steps) to 4.5 min (4 steps) on 16 vCPUs, summing to 10 min.", "Our DFT code, PBE+D3 single point for the elastic constants (5 atoms, 16×16×16 k-mesh): 5 s on 16 vCPUs (AMD EPYC).", "Together these used 2.8 vCPU-hours."]}}